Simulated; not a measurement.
{"material": "Pnma NiGe(011) on Pmmn Cu₃Al(100)", "family": "joints between two conductors", "design": {"substrate": "Cu3Al", "film": "NiGe", "fit": 1}, "method": "One abrupt interface between two stoichiometric slabs in vacuum, at 0 K, with the film strained to the substrate. Indices are on the axes of each space group's standard setting. Each crystal was relaxed beforehand in r²SCAN+rVV10 in VASP. The learned potential PET-MAD ranked its faces and endings, and with D3 chose the arrangement, and but for magnetic metals and some other magnets set the film's thinning and inner displacements and each slab's far face, which DFT holds as they are. r²SCAN+rVV10 in our DFT code (PAW, 480 eV, dipole correction) relaxed up to 6 Å on each side of the interface, and the same atoms of each slab alone, for up to three pairs of endings. The values are those of the pair with the highest work of separation less the cost of its two cuts, which is the potential's less what the bare slabs gain in DFT.", "check_against_measurements": {"summary": "The works were compared with published values for 30 pairs. The 6 pairs of solid elements, whose values rest on estimated surface energies, were 0.27 J/m² off (root mean square), but the 24 of a metal on a carbide, nitride or boride, mostly measured as liquid drops and then raised by 28% (the median by which the solid metals' calculated surface energies exceed their liquids' measured surface tensions), were 1.3 J/m² too high on average, and their differences hardly beat predicting none (1.15 against 1.26 J/m²). The work functions of 41 faces, nearly all of elements, were 0.31 eV off, and 0.11 eV too low on average. Works between other compounds, and the distance, are unchecked. About a fifth of the library was added after this comparison: most of its magnets, ordered alloys and semimetals, every crystal of over 24 atoms, and those with Pr, Nd or a noble gas.", "properties": {"work of separation": {"bar": "missed, with an error in a change of 1.18 J/m², against a bar of 0.45 and 1.44 for predicting no change", "least_change_taken_as_resolved": "1.45 J/m²"}, "contact potential": {"bar": "missed, with an error in a change of 0.41 eV, against a bar of 0.30 and 0.82 for predicting no change", "least_change_taken_as_resolved": "0.45 eV"}}}, "warnings": ["Nothing tests how far the two crystals would react in time, or whether this interface could be grown. Other faces, endings or oxygen contents can give very different values."], "substrate": {"formula": "Cu3Al", "space_group": "Pmmn", "lattice_lengths_A": [4.175, 5.096, 4.498], "face": "(100)", "cells_in_the_ending": 1, "outer_planes_before_relaxing": "Cu₃Al, Cu₃Al at 2.1 Å", "on_the_relaxed_bare_face": "each element's outermost atom lies at a depth of 0.0 Å for Al and 0.1 Å for Cu", "bare_work_function_eV": 4.92}, "film": {"formula": "NiGe", "space_group": "Pnma", "lattice_lengths_A": [5.315, 3.426, 5.777], "face": "(011)", "cells_in_the_ending": 1, "outer_planes_before_relaxing": "Ge₂, Ni₂ at 0.8 Å, Ni₂ at 1.2 Å, Ge₂ at 2.0 Å", "on_the_relaxed_bare_face": "each element's outermost atom lies at a depth of 0.0 Å for Ge and 0.9 Å for Ni", "note": "The lattice lengths are the unstrained crystal's, and the bare levels the strained film's.", "bare_work_function_eV": 4.84}, "fit": "2 cells of NiGe(011) on 3 of Cu₃Al(100), with [100] along [010], in 68.8 Å² and 136 atoms; the film is strained by +0.5% and −4.1% in the plane and +2.9% along its normal", "values": {"work_of_separation_J_per_m2": 2.36, "shortest_distance_across_A": 2.29, "contact_potential_eV": -0.08}, "standard_errors": {}, "definitions": {"work_of_separation_J_per_m2": "The energy to part the interface into two relaxed slabs, with the film still strained.", "shortest_distance_across_A": "The shortest distance between an atom of the substrate and one of the film.", "contact_potential_eV": "The film's work function less the substrate's, on the bare faces that join."}, "search": ["the learned potential PET-MAD, with D3's dispersion, relaxed 32 placings, and has a work of separation of 2.79 J/m² for this one", "Cu₃Al ends, before relaxing and in one cell of its face, in Cu₃Al, Cu₃Al at 2.1 Å", "NiGe ends, before relaxing and in one cell of its face, in Ge₂, Ni₂ at 0.8 Å, Ni₂ at 1.2 Å, Ge₂ at 2.0 Å"], "other_endings": [], "bonding": "shortest distance across 2.29 Å (Ge–Cu, the film's atom first); contacts within 1.17 times their covalent radii and 0.7 Å of both atoms' shortest: Ge–Cu 16.0 per nm² at 2.29–2.78 Å, Ni–Al 7.3 per nm² at 2.55–2.84 Å, Ni–Cu 11.6 per nm² at 2.64–2.98 Å, Ge–Al 1.5 per nm² at 2.76 Å", "structure": {"cell_A": [[0.0, 5.096, 0.0], [-13.495, 0.0, 0.0], [0.0, 0.0, 38.4]], "symbols": "Cu Cu Cu Al Cu Cu Cu Al Cu Cu Cu Al Cu Cu Cu Al Cu Cu Cu Al Cu Cu Cu Al Cu Cu Cu Al Cu Cu Cu Al Cu Cu Cu Al Cu Cu Cu Al Cu Cu Cu Al Cu Cu Cu Al Cu Cu Cu Al Cu Cu Cu Al Cu Cu Cu Al Cu Cu Cu Al Cu Cu Cu Al Cu Cu Cu Al Ge Ge Ni Ni Ni Ni Ge Ge Ge Ge Ni Ni Ni Ni Ge Ge Ge Ge Ni Ni Ni Ni Ge Ge Ge Ge Ni Ni Ni Ni Ge Ge Ge Ge Ni Ni Ni Ni Ge Ge Ge Ge Ni Ni Ni Ni Ge Ge Ge Ge Ni Ni Ni Ni Ge Ge Ge Ge Ni Ni Ni Ni Ge Ge", "substrate_atoms": 72, "positions_from_the_learned_potential_A": [[-5.24, 5.09, 7.74], [-7.49, 3.82, 7.74], [-7.49, 1.27, 7.74], [-5.24, 2.55, 7.64], [-8.28, 2.55, 9.81], [-6.02, 3.81, 9.81], [-6.02, 1.28, 9.81], [-8.26, 5.1, 9.8], [-5.25, 5.1, 11.88], [-7.49, 3.82, 11.88], [-7.49, 1.27, 11.88], [-5.25, 2.55, 11.88], [-8.26, 2.54, 13.96], [-6.02, 3.84, 13.94], [-6.03, 1.28, 13.94], [-8.26, 5.1, 13.96], [-5.22, 0.05, 16.02], [-7.52, 3.81, 16.04], [-7.52, 1.24, 16.07], [-5.29, 2.57, 15.94], [-8.32, 2.55, 18.12], [-5.99, 3.94, 17.97], [-6.06, 1.31, 18.09], [-8.3, 0.01, 18.33], [-0.75, 5.09, 7.74], [-2.99, 3.82, 7.74], [-2.99, 1.27, 7.74], [-0.74, 2.55, 7.64], [-3.78, 2.55, 9.81], [-1.52, 3.81, 9.81], [-1.52, 1.28, 9.81], [-3.76, 5.1, 9.8], [-0.75, 5.1, 11.88], [-2.99, 3.82, 11.88], [-2.99, 1.27, 11.88], [-0.76, 2.55, 11.88], [-3.75, 2.56, 13.95], [-1.52, 3.83, 13.96], [-1.51, 1.27, 13.97], [-3.76, 0.02, 13.96], [-0.73, 0.02, 16.13], [-2.98, 3.88, 16.04], [-2.98, 1.29, 16.05], [-0.77, 2.57, 16.02], [-3.87, 2.62, 17.93], [-1.56, 3.81, 18.15], [-1.53, 1.23, 18.24], [-3.82, 0.03, 18.34], [-9.74, 5.09, 7.74], [-11.99, 3.82, 7.74], [-11.99, 1.27, 7.74], [-9.74, 2.55, 7.64], [-12.77, 2.55, 9.81], [-10.52, 3.81, 9.81], [-10.52, 1.28, 9.81], [-12.76, 5.1, 9.8], [-9.75, 5.1, 11.88], [-11.99, 3.82, 11.88], [-11.99, 1.27, 11.88], [-9.75, 2.55, 11.88], [-12.77, 2.54, 13.94], [-10.53, 3.8, 13.95], [-10.51, 1.25, 13.93], [-12.77, 5.07, 13.95], [-9.73, 5.03, 16.01], [-11.98, 3.82, 16.05], [-12.0, 1.23, 15.94], [-9.76, 2.51, 15.99], [-12.71, 2.4, 17.95], [-10.5, 3.77, 18.11], [-10.58, 1.14, 17.93], [-12.73, 4.98, 18.31], [-8.41, 0.38, 30.75], [-11.78, 4.69, 30.76], [-13.16, 1.26, 29.88], [-9.78, 3.81, 29.89], [-10.39, 1.2, 29.7], [-0.27, 3.87, 29.7], [-8.41, 2.23, 28.87], [-11.78, 2.84, 28.87], [-0.01, 0.23, 27.83], [-10.12, 4.84, 27.83], [-11.58, 1.32, 26.97], [-1.45, 3.75, 26.97], [-8.67, 1.23, 26.67], [-12.04, 3.84, 26.67], [-13.49, 2.26, 25.78], [-10.12, 2.81, 25.78], [-11.76, 0.29, 24.83], [-8.41, 4.82, 24.81], [-9.86, 1.3, 23.86], [-13.17, 3.78, 23.96], [-0.18, 1.23, 23.66], [-10.33, 3.86, 23.67], [-11.77, 2.32, 22.64], [-8.41, 2.8, 22.71], [-10.11, 0.21, 21.73], [-13.37, 4.8, 21.81], [-1.36, 1.3, 21.21], [-11.56, 3.84, 20.59], [-12.1, 1.23, 20.47], [-8.67, 3.86, 20.55], [-10.06, 2.17, 19.93], [-0.16, 2.89, 19.98], [-1.66, 0.38, 30.75], [-5.03, 4.69, 30.76], [-6.41, 1.26, 29.88], [-3.04, 3.81, 29.89], [-3.64, 1.2, 29.7], [-7.02, 3.87, 29.7], [-1.66, 2.23, 28.87], [-5.03, 2.84, 28.87], [-6.75, 0.23, 27.83], [-3.38, 4.84, 27.83], [-4.83, 1.32, 26.97], [-8.2, 3.75, 26.97], [-1.92, 1.23, 26.67], [-5.3, 3.84, 26.67], [-6.74, 2.26, 25.78], [-3.37, 2.81, 25.78], [-5.07, 0.29, 24.82], [-1.64, 4.83, 24.84], [-3.11, 1.3, 23.95], [-6.48, 3.78, 23.89], [-6.97, 1.23, 23.62], [-3.61, 3.86, 23.73], [-5.03, 2.34, 22.68], [-1.64, 2.87, 22.92], [-3.45, 0.23, 21.86], [-6.64, 4.8, 21.72], [-8.1, 1.25, 20.78], [-4.65, 3.83, 20.43], [-5.22, 1.2, 20.6], [-1.98, 3.92, 20.83], [-3.12, 2.1, 20.03], [-6.67, 2.85, 19.92]], "relaxed_positions_A": [[-5.24, 5.09, 7.74], [-7.49, 3.82, 7.74], [-7.49, 1.27, 7.74], [-5.24, 2.55, 7.64], [-8.28, 2.55, 9.81], [-6.02, 3.81, 9.81], [-6.02, 1.28, 9.81], [-8.26, 5.1, 9.8], [-5.25, 5.1, 11.88], [-7.49, 3.82, 11.88], [-7.49, 1.27, 11.88], [-5.25, 2.55, 11.88], [-8.25, 2.55, 13.96], [-6.04, 3.84, 13.95], [-6.05, 1.29, 13.95], [-8.28, 5.1, 13.97], [-5.21, 0.05, 16.04], [-7.5, 3.82, 16.06], [-7.5, 1.24, 16.11], [-5.27, 2.57, 15.94], [-8.33, 2.56, 18.14], [-5.99, 3.92, 17.98], [-6.05, 1.29, 18.12], [-8.3, 0.01, 18.36], [-0.75, 5.09, 7.74], [-2.99, 3.82, 7.74], [-2.99, 1.27, 7.74], [-0.74, 2.55, 7.64], [-3.78, 2.55, 9.81], [-1.52, 3.81, 9.81], [-1.52, 1.28, 9.81], [-3.76, 5.1, 9.8], [-0.75, 5.1, 11.88], [-2.99, 3.82, 11.88], [-2.99, 1.27, 11.88], [-0.76, 2.55, 11.88], [-3.75, 2.56, 13.95], [-1.54, 3.82, 13.97], [-1.53, 1.27, 13.99], [-3.78, 0.02, 13.97], [-0.71, 0.02, 16.13], [-2.97, 3.88, 16.07], [-2.96, 1.28, 16.08], [-0.76, 2.57, 16.03], [-3.87, 2.57, 17.95], [-1.55, 3.8, 18.16], [-1.53, 1.21, 18.24], [-3.8, -0.01, 18.38], [-9.74, 5.09, 7.74], [-11.99, 3.82, 7.74], [-11.99, 1.27, 7.74], [-9.74, 2.55, 7.64], [-12.77, 2.55, 9.81], [-10.52, 3.81, 9.81], [-10.52, 1.28, 9.81], [-12.76, 5.1, 9.8], [-9.75, 5.1, 11.88], [-11.99, 3.82, 11.88], [-11.99, 1.27, 11.88], [-9.75, 2.55, 11.88], [-12.77, 2.53, 13.95], [-10.54, 3.8, 13.96], [-10.52, 1.25, 13.93], [-12.79, 5.06, 13.97], [-9.72, 5.03, 16.03], [-11.97, 3.82, 16.08], [-11.98, 1.23, 15.96], [-9.74, 2.51, 15.99], [-12.71, 2.4, 17.97], [-10.5, 3.79, 18.15], [-10.58, 1.15, 17.93], [-12.74, 4.99, 18.35], [-8.41, 0.4, 30.82], [-11.79, 4.71, 30.82], [-13.16, 1.27, 29.95], [-9.79, 3.83, 29.95], [-10.39, 1.22, 29.77], [-0.27, 3.89, 29.77], [-8.41, 2.25, 28.94], [-11.79, 2.86, 28.94], [-0.01, 0.25, 27.89], [-10.13, 4.86, 27.89], [-11.58, 1.34, 27.04], [-1.46, 3.77, 27.03], [-8.67, 1.25, 26.73], [-12.05, 3.86, 26.73], [-13.49, 2.28, 25.85], [-10.12, 2.82, 25.85], [-11.77, 0.32, 24.88], [-8.41, 4.81, 24.87], [-9.84, 1.3, 23.93], [-13.17, 3.8, 24.01], [-0.21, 1.25, 23.71], [-10.35, 3.86, 23.73], [-11.78, 2.32, 22.71], [-8.42, 2.81, 22.75], [-10.1, 0.21, 21.78], [-13.38, 4.79, 21.85], [-1.36, 1.3, 21.24], [-11.56, 3.83, 20.65], [-12.12, 1.23, 20.54], [-8.71, 3.86, 20.56], [-10.08, 2.15, 19.96], [-0.16, 2.88, 20.0], [-1.66, 0.4, 30.82], [-5.04, 4.71, 30.82], [-6.41, 1.27, 29.95], [-3.04, 3.83, 29.95], [-3.65, 1.22, 29.77], [-7.02, 3.89, 29.77], [-1.66, 2.25, 28.94], [-5.04, 2.86, 28.94], [-6.76, 0.25, 27.89], [-3.38, 4.86, 27.89], [-4.83, 1.34, 27.04], [-8.21, 3.77, 27.03], [-1.93, 1.25, 26.73], [-5.3, 3.86, 26.73], [-6.74, 2.28, 25.85], [-3.37, 2.82, 25.85], [-5.08, 0.32, 24.88], [-1.65, 4.82, 24.9], [-3.1, 1.31, 23.99], [-6.47, 3.8, 23.94], [-6.99, 1.24, 23.69], [-3.65, 3.87, 23.8], [-5.04, 2.33, 22.74], [-1.67, 2.89, 22.93], [-3.44, 0.21, 21.91], [-6.64, 4.81, 21.76], [-8.09, 1.25, 20.81], [-4.66, 3.85, 20.43], [-5.24, 1.22, 20.63], [-2.0, 3.94, 20.79], [-3.12, 2.08, 20.05], [-6.69, 2.87, 19.95]], "largest_force_eV_per_A": 0.016}, "run_times": ["structure search with the learned potential PET-MAD and D3 (136 atoms): 243 s on 16 vCPUs (AMD EPYC).", "r²SCAN+rVV10 relaxation of a slab in our DFT code, 3 runs (64 to 136 atoms): 127 to 729 s each on 16 vCPUs (AMD EPYC).", "r²SCAN+rVV10 single point of a slab in our DFT code (136 atoms): 276 s on 60 vCPUs (Intel Xeon).", "r²SCAN+rVV10 single point of a slab in our DFT code, 2 runs (64 to 72 atoms): 67 to 130 s each on 16 vCPUs (AMD EPYC)."]}